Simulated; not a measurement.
{"formula": "CrAl3", "space_group": "I4/mmm", "property": "magnetic ground state among collinear orders", "method": {"name": "r²SCAN", "program": "dft", "known_error": "On metals of V to Ni other than oxides and halides in our tests, it told rightly whether a magnet has a net moment or is an antiferromagnet in 82 of 96, made strong magnets' net moments 14% too large on average, and gave moments to 13 of 22 that have no magnetic order. Its competing phases and elements may have used any of our builds. Put on one zero, their energies agreed within 0.13 meV per atom in nine of ten, but about one magnetic run in fifty ended in another state."}, "notes": ["The moments are spins alone, and a site's is that within a sphere whose radius is about 0.4 of its atom's shortest bond.", "A label such as Al1 counts that element's sites, in the structure's order.", "r²SCAN puts the magnetic metals Cr, Fe and Co too low in energy beside many of their compounds, so one that has been made can seem unstable, most of all where that element is among its competing phases.", "Plain r²SCAN's moments in the antiferromagnetic metals that we tested were about right where the measured ones are large, but 1 to 2 μB too high where those are about 2 μB or less. Plain r²SCAN also gives moments, small or large, to many metals that have no magnetic order."], "caution": "Some of these results are doubtful; see the notes after them.", "values": {"magnetic_order": "antiferromagnetic", "kind_of_order_is_decided_in_this_method": true, "net_moment_μB_per_formula_unit": 0.0, "site_moments_μB": {"Cr": [2.87, -2.87], "Al1": [0.07, -0.07], "Al3": [0.08, -0.08]}, "list_of_orders": [{"order": "the ground state's order (spins opposed in none of the Cr–Cr pairs at 3.83 Å, none at 3.95 Å and all at 4.88 Å)", "energy_meV_per_magnetic_atom": -86}, {"order": "parallel spins", "energy_meV_per_magnetic_atom": 0}, {"order": "spins opposed in none of the Cr–Cr pairs at 3.83 Å, all at 3.95 Å and all at 4.88 Å", "energy_meV_per_magnetic_atom": 12.2}, {"order": "spins opposed in all of the Cr–Cr pairs at 3.83 Å, all at 3.95 Å and half at 4.88 Å", "energy_meV_per_magnetic_atom": 92}]}, "structure": {"cell": {"a": 3.841, "c": 16.013}, "sites": [["Cr", "4e", 0, 0, 0.1237], ["Al", "4c", 0, 0.5, 0], ["Al", "4d", 0, 0.5, 0.25], ["Al", "4e", 0, 0, 0.3762]], "relaxed_in": "r²SCAN", "starting_structure": "a calculated one from the Alexandria database"}, "ground_state": {"method": "r²SCAN", "program": "dft", "energy_above_hull_meV_per_atom": 20}, "notes_on_the_results": {"notes": ["By their coarse meshes of k-points, the list's energies can be several meV off.", "The crystal lies 20 meV per atom above another structure of this formula, one from the Materials Project in space group I4/mmm too but with its atoms arranged differently.", "Spins are parallel out to 3.96 Å, and opposed in all of the Cr–Cr pairs at 4.87 Å and in none at 5.43 Å. The spins form (001) layers 4.0 Å apart, two up and two down.", "This is the lowest state found from nine collinear starts. The list's distances and energies, per Cr, are from rougher runs with fewer k-points, on the structure relaxed from parallel spins. With the two compared states relaxed and with the full k-points, this state lies 94 meV per Cr below parallel spins. The list leaves out further states, from +104 up."]}}